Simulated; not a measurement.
{"formula": "NH4CdCl3", "space_group": "Pnma", "property": "dielectric response", "method": {"name": "r²SCAN perturbation theory for the field, and r²SCAN+rVV10 finite displacements for the vibrations, at 0 K", "program": "dft", "known_error": "In our tests against measurements, in r²SCAN, electronic permittivities of main-group and closed-shell compounds were typically 4% too high (65 crystals), but no tested crystal was molecular or hydrogen-bonded."}, "notes": ["Harmonic stretches of bonds to H lie several per cent above the real ones.", "The indices and the reflectance, at normal incidence, hold well below the gap and above the vibrations, and the polarisability is by Clausius and Mossotti's relation. A single permittivity is a mean over directions, and the single index and the reflectance follow from the mean electronic permittivity. The principal indices are listed lowest first, and the birefringence is their spread.", "Tensors have x along a and y in the plane of a and b, and a Born tensor is that of the atom at its site's listed position, with a row for each direction of the field. An element's sites are numbered in the structure's order.", "The listed frequencies are harmonic, at Γ and transverse, with each degenerate set given once, and a negative one is imaginary. Stability away from Γ wasn't calculated.", "The remaining notes are on the crystal's structure and ground state.", "The gap in r²SCAN+rVV10 is typically 20 to 30% too narrow, by our tests."], "structure": {"cell": {"a": 9.013, "b": 3.988, "c": 14.549}, "sites": [["N", "4c", 0.059, 0.25, 0.1762], ["H", "4c", 0.0282, 0.25, 0.1084], ["H", "4c", 0.4653, 0.25, 0.2841], ["H", "8d", 0.1227, 0.0445, 0.1923], ["Cd", "4c", 0.3347, 0.25, 0.9421], ["Cl", "4c", 0.2209, 0.25, 0.7826], ["Cl", "4c", 0.3309, 0.25, 0.5034], ["Cl", "4c", 0.4752, 0.25, 0.102]], "relaxed_in": "r²SCAN+rVV10", "starting_structure": "a calculated one from the Materials Project"}, "values": {"static_permittivity": null, "electronic_permittivity": 3.04, "ionic_permittivity": null, "refractive_index": 1.74, "principal_refractive_indices": [1.73, 1.731, 1.767], "birefringence": 0.037, "reflectance_below_the_gap": 0.073, "electronic_polarisability_Å3_per_formula_unit": 12.6, "static_permittivity_tensor": null, "electronic_permittivity_tensor": [[2.99, 0, 0], [0, 3.12, 0], [0, 0, 3.0]], "born_charges_e": [{"site": "N", "mean": -0.76, "tensor": [[-0.81, 0, -0.21], [0, -0.68, 0], [-0.3, 0, -0.78]]}, {"site": "H1", "mean": 0.52, "tensor": [[0.61, 0, 0.2], [0, 0.32, 0], [0.12, 0, 0.64]]}, {"site": "H2", "mean": 0.5, "tensor": [[0.59, 0, 0.03], [0, 0.45, 0], [-0.01, 0, 0.46]]}, {"site": "H3", "mean": 0.52, "tensor": [[0.5, -0.26, 0.14], [-0.24, 0.53, -0.18], [0.25, -0.24, 0.54]]}, {"site": "Cd", "mean": 2.31, "tensor": [[2.12, 0, 0.17], [0, 2.68, 0], [0.27, 0, 2.12]]}, {"site": "Cl1", "mean": -1.18, "tensor": [[-1.09, 0, -0.03], [0, -1.01, 0], [-0.05, 0, -1.43]]}, {"site": "Cl2", "mean": -1.24, "tensor": [[-1.25, 0, -0.17], [0, -1.52, 0], [-0.12, 0, -0.95]]}, {"site": "Cl3", "mean": -1.19, "tensor": [[-1.17, 0, -0.14], [0, -1.3, 0], [-0.14, 0, -1.12]]}], "infrared_active_frequencies_cm-1": [-155, 37, 53, 71, 85, 96, 105, 111, 120, 150, 159, 162, 170, 170, 177, 178, 178, 188, 193, 203, 213, 230, 233, 233, 243, 246, 1390, 1440, 1443, 1466, 1482, 1647, 1716, 1726, 3286, 3295, 3301, 3388, 3389, 3420, 3429], "permittivity_that_each_adds": null, "other_optical_frequencies_cm-1": [-169, -167, -153, 33, 51, 51, 57, 57, 65, 68, 86, 86, 108, 111, 112, 113, 121, 131, 132, 132, 147, 151, 152, 161, 164, 171, 173, 176, 181, 183, 184, 186, 200, 201, 202, 204, 206, 221, 222, 234, 239, 246, 274, 1386, 1387, 1391, 1429, 1433, 1464, 1496, 1646, 1652, 1652, 1713, 1717, 3285, 3297, 3301, 3301, 3301, 3389, 3402, 3421, 3429], "highest_polar_longitudinal_frequency_cm-1": 3429}, "measured": ["Measured: refractive index 1.748 (powder, at 589 nm, greatest principal value, grain immersion in white light).", "Measured: refractive index 1.714 (powder, at 589 nm, middle principal value, grain immersion in white light)."], "ground_state": {"method": "r²SCAN+rVV10", "program": "dft", "energy_above_hull_meV_per_atom": 0, "magnetic_order": "none"}, "notes_on_the_results": {"notes": ["The static permittivity is too unsure to count as a result. A vibration at Γ is imaginary, at 169i cm⁻¹, so in r²SCAN+rVV10 the crystal would distort, unless zero-point motion or heat holds it. The ions' response holds only at a minimum. Moving the atoms along the vibration at 169i cm⁻¹ would lower the space group to P2_12_12_1. From the electrons and the real vibrations alone, the static permittivity would be 7.67 along a, 8.18 along b and 5.93 along c, with a mean of 7.26.", "The lowest optical vibration's kinetic energy is 100% H, and the highest one's 92% H.", "By site, the lowest vibration's kinetic energy is 50% H3, 30% H2 and 20% H1.", "The structure's symmetry forbids piezoelectricity."]}, "run_times": {"this_property": ["r²SCAN+rVV10 finite-difference Γ-point phonons with their ground state (36 atoms, 20 k-points): 2.4 min on 16 vCPUs (AMD EPYC).", "r²SCAN DFPT permittivity and Born charges with their ground state (36 atoms, 20 k-points, further k-points of its own for the field's response): 25 s on 16 vCPUs (AMD EPYC).", "Together these used 45 vCPU-minutes."]}}